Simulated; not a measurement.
{"formula": "SrGe", "space_group": "Cmcm", "property": "surface energy and work function", "of": {"face": "(0 1 0)", "termination": "Sr, with Ge at 0.75 Å beneath it as cut"}, "method": {"name": "r²SCAN on a slab", "program": "dft", "known_error": "In our r²SCAN tests, work functions were 0.2 eV too low on average and up to 0.7 (37 faces of 16 crystals), and five elements' mean surface energies within 21% of measurement; compounds' are untested."}, "notes": ["The surface stress is rough: in our test on one face of a metal, it went from 0.8 to 1.9 N/m with the mesh and the thickness.", "The cut breaks 19.8 Sr–Sr (4.11 Å) and 9.9 Sr–Ge (3.34 Å) bonds per nm², for the two new faces together.", "The slab is bare and stoichiometric. A learned potential (PET-OMat) chose its cut and starting positions, from which r²SCAN relaxed it. A reconstruction may have been missed, and no other thickness was tried."], "caution": "The crystal's structure or ground state is in some doubt; see the notes after the results.", "structure": {"cell": {"a": 4.829, "b": 11.385, "c": 4.19}, "sites": [["Sr", "4c", 0, 0.1364, 0.25], ["Ge", "4c", 0, 0.4297, 0.25]], "relaxed_in": "r²SCAN", "starting_structure": "a measured one from the Crystallography Open Database", "slab": {"atoms": 12, "thickness_A": 17.1, "surface_cell": {"a": 4.19, "b": 4.83, "gamma": 90.0}}}, "values": {"surface_energy_J_per_m2": 0.43, "work_function_eV": 1.85, "tensile_surface_stress_averaged_over_directions_N_per_m": 0.7, "outer_atoms_move_out_from_slab_middle_A": {"Sr": -0.04}}, "ground_state": {"method": "r²SCAN", "program": "dft", "energy_above_hull_meV_per_atom": 0, "magnetic_order": "none"}, "notes_on_the_results": {"notes": ["The remaining notes are on the crystal's structure and ground state.", "Learned potentials relaxed some other structures of this formula and put them higher, and DFT didn't calculate them, so one may still be lower."]}, "run_times": {"this_property": ["The learned potential PET-OMat, first guess at the structure, which DFT may not use (4 atoms): 8 s on 4 vCPUs (Intel Xeon).", "The learned potential PET-OMat, screening and relaxations of candidate slabs, 3 runs (at most 112 atoms): from 18 s (1 face) to 56 s (12 faces) on 16 vCPUs (Intel Xeon), summing to 95 s.", "r²SCAN relaxation in a fixed cell, 4 runs (cell with vacuum): from 14 s (12 atoms, 72 k-points, 4 steps) to 1.8 min (32 atoms, 24 k-points, 5 steps) on 16 vCPUs (AMD EPYC), summing to 2.8 min.", "r²SCAN single point, 5 runs: from 14 s (12 atoms, 156 k-points, cell with vacuum) to 2.2 min (32 atoms, 54 k-points, cell with vacuum) on 16 vCPUs (AMD EPYC), summing to 3.5 min.", "r²SCAN single point, 3 runs (4 atoms): from 21 s (1,872 k-points) to 29 s (1,755 k-points) on 4 vCPUs (AMD EPYC), summing to 74 s.", "Together these used 2.2 vCPU-hours.", "These runs were for 4 cuts of its faces together."]}}